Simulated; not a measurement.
{"material": "amorphous SiO₂/largely crystalline HfO₂ with an oxide layer of 75% Sm and 25% Ga", "family": "dipole layers between amorphous silica and largely crystalline hafnia", "design": {"dopant": "Sm", "codopant": "Ga", "share": 25}, "added_cations_1e14_per_cm2": {"Ga": 1.81, "Sm": 5.44}, "method": "Learned potentials made this structure. NEP89 quenched the two films, and PET-MAD relaxed them, and then, with every mass set to 25 u, melted the middle of the stack at 5000 K, held it at 3200 K for 4.5 ps, cooled it to 1400 K in 9 ps and then to 100 K, and relaxed it. r²SCAN in our DFT code at 500 eV (PAW, Γ point, dipole correction) then relaxed it for up to 12 steps, towards 0.12 eV/Å. Atoms tagged 0 stayed where the potentials put them, and those tagged 2 moved as one body. The undoped stacks' and crystalline oxides' values were calculated beforehand in our DFT code, with the same PAW files. A threshold shift is the vacuum step of a blank, which is the same stack with a layer of HfO₂, less this stack's. The learned potential is poor for open 4f shells, so it melted Y in place of Sm, and only the DFT relaxation tells the two apart. There Sm is trivalent, with its 4f electrons held in the core, so their levels are left out of the gap.", "check_against_measurements": "This method missed its check: for six elements, differences between mean shifts were 0.32 V off, where 0.25 was allowed and predicting no change gives 0.44. That supports a large change's direction, and not its size. The other quantities are unchecked. No measured shift was compared for Ga. No measured shift was compared for Sm.", "limits": "There is no silicon channel, gate metal or fixed charge, and the layer was put at the interface by hand. The potentials have no explicit long-range electrostatics. PET-MAD's energies favour large dipoles more than r²SCAN's do, so it probably exaggerates differences between layers. The slab's free faces can set its gap. The melt's height is fixed by an assumed volume for each oxide, which the added thickness mostly repeats.", "note": "This is one small glass. Its step scatters from glass to glass by 0.6 to 1.2 V, depending on the layer, so only the mean of many is a prediction. A state's shares are as our DFT code divides it among the atoms, and another division would give other shares.", "caution": "Some of these results are doubtful; see the notes after them.", "zero_of_the_shifts": "The blank only adds HfO₂ to HfO₂, which should shift nothing, yet its vacuum step lies 0.26 ± 0.05 V from that of the stack with no layer, for an unknown cause. So the zero of these shifts is unsure by about that much, and those from the blank were mostly more negative than the measured ones.", "threshold_shift_of_all_cells_V": {"mean": -0.354, "standard_error": 0.072, "cells": 126, "mean_from_the_stack_with_no_layer": -0.102}, "r2SCAN": {"vacuum_step_hafnia_less_silica_eV": -3.307, "slab_gap_eV": 3.025, "highest_filled_state_shares": {"O": 0.96, "Si": 0.02, "Hf": 0.0, "Sm": 0.02, "Ga": 0.0}, "lowest_empty_state_shares": {"O": 0.39, "Si": 0.0, "Hf": 0.61, "Sm": 0.0, "Ga": 0.0}, "threshold_shift_V": 1.924, "largest_force_left_eV_per_angstrom": 0.161, "dopants": {"Ga": {"effective_coordination_number": 3.79, "oxygen_bond_angstrom": 1.852, "share_of_its_oxygens_on_Si": 0.75, "share_of_its_oxygens_on_Hf": 0.25}, "Sm": {"effective_coordination_number": 4.21, "oxygen_bond_angstrom": 2.265, "share_of_its_oxygens_on_Si": 0.59, "share_of_its_oxygens_on_Hf": 0.45}}, "Si_O_Si_bridges": 37, "oxygens_on_one_Si": 22, "O_O_bonds": 0}, "structure_from_the_learned_potentials": {"cell_angstrom": [10.5, 10.5, 29.0], "elements": "O O O O O O O O Si O Si O O O Si O Si O O Si O Si O O Si Si Si O O O Si O O O Si O Si O O O Si O O O O O O O O Si Si Si Si O Si O O O O Si O O Si O Si O Si O O O Si Si Hf O O Hf Hf O O O O Hf O O O O O Hf O Hf O O O O Hf O O Hf O Hf O Hf O O O O O O Hf O O O O Hf Hf Hf O Hf O O Hf O O O Hf O Hf O O O Hf Hf O O Hf O Hf O O O Hf O Hf O O O O O Sm O O Sm O Ga Sm O Sm O O O Sm O Sm Ga", "tags": "00101010110110110010100000011110010101010110100010100010111100111010101121212222121221211112112121121212221122221211212211212212212211211112121111111111111111111111", "positions_angstrom": [[5.346, 7.885, 5.369], [6.791, 5.822, 5.77], [10.436, 10.084, 12.069], [0.037, 2.566, 6.585], [7.082, 5.221, 12.41], [3.437, 4.273, 8.004], [7.335, 5.212, 9.752], [1.665, 0.792, 5.617], [4.562, 8.289, 14.592], [6.523, 0.895, 10.097], [1.586, 2.216, 6.379], [5.945, 3.409, 10.898], [1.302, 9.926, 9.907], [2.336, 8.826, 7.116], [7.396, 10.285, 9.283], [1.802, 3.419, 9.873], [7.77, 0.373, 6.218], [4.191, 5.452, 5.746], [0.625, 6.499, 13.539], [1.474, 7.513, 7.592], [4.771, 1.255, 11.935], [8.383, 5.905, 6.039], [7.542, 0.557, 7.813], [5.347, 9.317, 7.566], [9.937, 8.491, 5.829], [5.214, 8.133, 8.68], [2.143, 9.734, 5.754], [10.394, 1.797, 10.467], [5.8, 9.313, 14.337], [3.91, 8.534, 9.567], [10.384, 0.127, 10.562], [5.153, 6.782, 7.765], [8.458, 3.424, 7.905], [3.103, 2.204, 14.321], [2.932, 2.97, 8.819], [3.402, 4.379, 15.744], [5.375, 6.476, 6.168], [6.039, 2.575, 14.851], [8.534, 5.994, 7.664], [3.145, 9.2, 14.482], [9.028, 3.075, 6.407], [1.463, 0.523, 16.57], [9.896, 4.462, 9.583], [8.937, 9.77, 5.919], [0.216, 4.124, 11.917], [9.098, 7.178, 5.293], [3.725, 9.862, 5.313], [1.899, 6.135, 6.812], [6.645, 8.764, 9.417], [8.52, 4.809, 8.775], [6.314, 4.991, 10.998], [2.922, 4.879, 6.573], [5.168, 9.394, 5.937], [10.449, 7.977, 7.284], [7.042, 2.097, 16.023], [0.84, 8.941, 5.05], [5.128, 6.109, 10.83], [8.961, 10.17, 9.838], [8.556, 1.969, 15.434], [0.287, 3.395, 10.44], [6.382, 10.398, 5.504], [2.355, 1.893, 7.766], [2.328, 8.628, 10.09], [4.171, 2.191, 9.506], [5.355, 1.93, 10.597], [8.192, 1.866, 5.71], [3.292, 3.813, 14.168], [2.261, 3.598, 5.781], [1.662, 7.416, 9.192], [8.988, 4.465, 5.555], [1.169, 5.241, 12.607], [8.108, 6.085, 16.625], [3.904, 2.38, 23.525], [6.763, 0.577, 16.571], [2.615, 4.133, 23.895], [5.38, 7.536, 18.24], [1.238, 4.132, 22.425], [0.116, 9.382, 22.128], [7.896, 5.875, 21.934], [7.89, 9.377, 21.934], [7.182, 6.913, 15.594], [3.9, 9.38, 23.525], [1.496, 5.851, 18.268], [5.369, 5.881, 22.127], [5.054, 7.63, 23.946], [6.689, 4.365, 20.222], [2.642, 9.38, 21.942], [5.641, 4.12, 18.591], [9.558, 9.098, 14.784], [0.508, 3.998, 18.608], [9.849, 2.291, 18.012], [7.86, 7.629, 23.886], [6.796, 0.341, 19.776], [4.078, 4.112, 20.06], [1.237, 7.633, 22.426], [9.65, 9.695, 18.503], [2.609, 0.63, 23.896], [3.001, 9.33, 19.954], [1.516, 7.595, 20.232], [3.906, 5.88, 23.523], [1.45, 7.872, 16.407], [6.489, 4.131, 22.42], [4.154, 0.517, 16.384], [10.301, 7.633, 23.95], [5.056, 4.13, 23.947], [2.612, 7.633, 23.898], [8.359, 4.673, 15.881], [1.566, 4.149, 20.321], [9.149, 9.38, 23.517], [2.646, 5.884, 21.941], [0.118, 2.382, 22.129], [5.365, 9.382, 22.13], [4.299, 9.328, 18.229], [9.151, 2.381, 23.518], [5.495, 0.507, 18.205], [2.83, 9.414, 16.559], [5.052, 0.631, 23.949], [3.143, 2.32, 19.985], [7.859, 0.633, 23.882], [10.299, 0.631, 23.946], [0.36, 7.725, 18.389], [4.064, 7.556, 19.885], [7.862, 4.133, 23.895], [7.068, 5.903, 17.987], [6.482, 0.632, 22.417], [7.892, 2.389, 21.934], [7.975, 9.21, 19.638], [0.121, 5.883, 22.134], [10.303, 4.129, 23.948], [1.46, 0.623, 20.24], [1.235, 0.632, 22.424], [9.15, 5.879, 23.52], [0.592, 3.986, 16.493], [9.296, 7.523, 19.745], [6.485, 7.632, 22.416], [6.679, 7.607, 20.153], [2.931, 5.84, 19.824], [4.446, 5.722, 18.194], [1.739, 9.329, 18.398], [2.644, 2.378, 21.943], [8.057, 5.91, 19.906], [5.366, 2.382, 22.129], [0.516, 0.678, 18.351], [6.957, 8.835, 17.892], [4.106, 0.559, 20.011], [4.546, 6.988, 13.644], [4.482, 7.888, 16.217], [9.38, 4.667, 19.318], [0.7, 8.799, 13.516], [9.492, 6.766, 17.113], [1.885, 2.411, 18.438], [7.721, 9.14, 15.61], [4.469, 4.314, 13.267], [3.772, 6.723, 11.881], [4.812, 0.877, 13.929], [2.369, 5.611, 11.65], [2.924, 2.277, 16.503], [6.849, 3.033, 17.355], [2.563, 8.259, 11.67], [4.544, 2.367, 18.278], [1.502, 5.807, 15.683], [1.79, 4.39, 13.889], [6.237, 5.034, 14.223], [9.454, 3.2, 16.326]]}, "structure_after_r2SCAN": {"cell_angstrom": [10.5, 10.5, 29.0], "elements": "O O O O O O O O Si O Si O O O Si O Si O O Si O Si O O Si Si Si O O O Si O O O Si O Si O O O Si O O O O O O O O Si Si Si Si O Si O O O O Si O O Si O Si O Si O O O Si Si Hf O O Hf Hf O O O O Hf O O O O O Hf O Hf O O O O Hf O O Hf O Hf O Hf O O O O O O Hf O O O O Hf Hf Hf O Hf O O Hf O O O Hf O Hf O O O Hf Hf O O Hf O Hf O O O Hf O Hf O O O O O Sm O O Sm O Ga Sm O Sm O O O Sm O Sm Ga", "tags": "00101010110110110010100000011110010101010110100010100010111100111010101121212222121221211112112121121212221122221211212211212212212211211112121111111111111111111111", "positions_angstrom": [[5.346, 7.885, 5.369], [6.791, 5.822, 5.77], [10.346, 10.004, 12.072], [0.037, 2.566, 6.585], [6.958, 5.143, 12.49], [3.437, 4.273, 8.004], [7.343, 5.152, 9.808], [1.665, 0.792, 5.617], [4.209, 7.709, 14.772], [6.519, 0.827, 10.072], [1.586, 2.216, 6.379], [6.009, 3.267, 10.985], [1.311, 9.825, 9.981], [2.336, 8.826, 7.116], [7.396, 10.233, 9.249], [1.775, 3.354, 9.873], [7.77, 0.373, 6.218], [4.191, 5.452, 5.746], [0.437, 6.076, 13.642], [1.474, 7.513, 7.592], [4.69, 1.055, 11.818], [8.383, 5.905, 6.039], [7.542, 0.557, 7.813], [5.347, 9.317, 7.566], [9.937, 8.491, 5.829], [5.214, 8.133, 8.68], [2.143, 9.734, 5.754], [10.369, 1.677, 10.366], [5.436, 8.748, 14.549], [3.921, 8.5, 9.594], [10.357, 0.023, 10.545], [5.153, 6.782, 7.765], [8.458, 3.424, 7.905], [2.729, 1.637, 14.29], [2.932, 2.97, 8.819], [3.189, 3.781, 15.73], [5.375, 6.476, 6.168], [5.508, 1.741, 14.952], [8.534, 5.994, 7.664], [2.777, 8.618, 14.639], [9.028, 3.075, 6.407], [1.063, -0.096, 16.689], [9.908, 4.438, 9.56], [8.937, 9.77, 5.919], [0.05, 3.865, 11.885], [9.098, 7.178, 5.293], [3.725, 9.862, 5.313], [1.899, 6.135, 6.812], [6.644, 8.713, 9.414], [8.52, 4.809, 8.775], [6.296, 4.869, 11.026], [2.922, 4.879, 6.573], [5.168, 9.394, 5.937], [10.449, 7.977, 7.284], [6.551, 1.567, 16.15], [0.84, 8.941, 5.05], [5.018, 5.882, 10.87], [8.948, 10.061, 9.81], [8.054, 1.554, 15.51], [0.235, 3.276, 10.36], [6.382, 10.398, 5.504], [2.355, 1.893, 7.766], [2.344, 8.536, 10.109], [4.187, 2.223, 9.505], [5.348, 1.842, 10.575], [8.192, 1.866, 5.71], [3.056, 3.234, 14.146], [2.261, 3.598, 5.781], [1.671, 7.357, 9.191], [8.988, 4.465, 5.555], [1.018, 4.907, 12.638], [7.656, 5.617, 16.791], [3.448, 1.721, 23.661], [6.457, 0.155, 16.962], [2.159, 3.474, 24.031], [4.913, 6.882, 18.438], [0.782, 3.473, 22.561], [-0.34, 8.723, 22.264], [7.44, 5.216, 22.07], [7.434, 8.718, 22.07], [6.702, 6.388, 15.744], [3.445, 8.721, 23.662], [1.058, 5.253, 18.387], [4.913, 5.222, 22.263], [4.599, 6.971, 24.082], [6.285, 3.725, 20.336], [2.186, 8.721, 22.078], [5.189, 3.508, 18.721], [9.224, 8.701, 14.786], [0.097, 3.398, 18.674], [9.44, 1.724, 18.073], [7.404, 6.97, 24.022], [6.315, -0.305, 20.127], [3.601, 3.479, 20.216], [0.782, 6.974, 22.563], [9.159, 9.165, 18.68], [2.154, -0.029, 24.032], [2.514, 8.646, 20.095], [1.061, 6.959, 20.384], [3.45, 5.221, 23.659], [0.994, 7.288, 16.631], [6.034, 3.472, 22.556], [3.797, -0.18, 16.665], [9.845, 6.974, 24.086], [4.601, 3.472, 24.083], [2.156, 6.974, 24.034], [8.146, 4.278, 16.051], [1.05, 3.523, 20.451], [8.693, 8.721, 23.654], [2.19, 5.225, 22.077], [-0.337, 1.723, 22.265], [4.909, 8.723, 22.266], [3.77, 8.592, 18.407], [8.695, 1.722, 23.654], [5.062, -0.251, 18.412], [2.394, 8.79, 16.713], [4.596, -0.028, 24.085], [2.726, 1.651, 20.118], [7.403, -0.026, 24.019], [9.843, -0.028, 24.083], [-0.103, 7.141, 18.527], [3.615, 6.877, 20.098], [7.406, 3.474, 24.032], [6.616, 5.392, 18.137], [6.026, -0.027, 22.553], [7.437, 1.73, 22.07], [7.527, 8.613, 19.836], [-0.334, 5.224, 22.27], [9.848, 3.47, 24.085], [0.997, 0.028, 20.384], [0.78, -0.027, 22.561], [8.695, 5.22, 23.656], [0.291, 3.371, 16.554], [8.846, 6.934, 19.948], [6.029, 6.973, 22.553], [6.233, 6.951, 20.308], [2.466, 5.188, 19.966], [3.954, 5.084, 18.333], [1.237, 8.75, 18.565], [2.188, 1.719, 22.079], [7.623, 5.307, 20.032], [4.91, 1.723, 22.265], [0.096, 0.096, 18.455], [6.368, 8.367, 18.152], [3.632, -0.136, 20.145], [4.217, 6.469, 13.743], [4.028, 7.232, 16.357], [8.937, 4.224, 19.135], [0.392, 8.456, 13.473], [8.87, 6.577, 17.255], [1.498, 1.792, 18.554], [7.422, 8.644, 15.817], [4.253, 3.692, 13.25], [3.622, 6.45, 11.874], [4.395, 0.228, 13.694], [2.189, 5.392, 11.706], [2.624, 1.682, 16.556], [6.291, 2.761, 17.233], [2.569, 8.073, 11.678], [4.234, 1.706, 18.514], [1.318, 5.249, 15.744], [1.618, 3.933, 13.838], [5.99, 4.569, 14.236], [9.071, 2.696, 16.397]]}, "notes_on_the_results": {"known_limit": "Where our DFT code holds a lanthanide's 4f shell in the core, it uses pslibrary's PAW files with an added f projector. That projector was set by agreement with VASP, so a repeat in VASP isn't wholly independent. "}, "run_times": ["melt and quench of 2 cells with the learned potential PET-MAD, 64 runs (164 atoms): 3,313 to 5,301 s each on 4 vCPUs (AMD EPYC, Intel Xeon).", "r²SCAN relaxation in our DFT code, 128 runs (164 atoms): 157 to 1,051 s each on 16 vCPUs (AMD EPYC, Intel Xeon).", "HSE06 single point in our DFT code, 4 runs (164 atoms): 526 to 1,251 s each on 16 vCPUs (AMD EPYC, Intel Xeon)."]}